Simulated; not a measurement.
{"title": "The residual resistivity of amorphous Ru54Al36N10", "composition, at.%": {"Ru": 54.3, "Al": 35.7, "N": 10.0}, "series": ["The residual resistivity of amorphous Ru–Al–N with Ru:Al about 3:2", "The residual resistivity of amorphous Ru–Al–N with about 10 at.% N"], "method": "The Kubo–Greenwood formula, summed by our own script on the levels and velocities of plane-wave PAW DFT in VASP 6.6.1, in r²SCAN, PBEsol and LDA, all on structures that PBEsol relaxed at 520 eV on 2×2×2 k-points. Each method has one self-consistent run on each cell, on 8 other inequivalent k-points, at 400 eV, with a Gaussian smearing of 0.1 eV and the PBE PAW datasets N, Al and Ru. The runs have no spin, and no moments were tried. A periodic cell conducts perfectly by itself, so each one's conductivity, as a mean over directions, was summed with an added scattering rate η of 0.1 to 0.5 eV (a Lorentzian's half width), and fitted to 1/(ρ + aη) + cη. The result is the cells' mean ρ, and the extrapolation is our own. The atoms are at rest, so it leaves out phonons, as well as grain boundaries, surfaces, spin–orbit coupling and localisation beyond the cell.", "structures found by": "Three glasses of 140 atoms in a cube were quenched on the learned potential PET-MAD-XS, which has no spin, with every mass set to 40 u. Each random packing was held at 4200 K for 4 ps, cooled to 1260 K at a fixed volume, in 20 ps, and then further at zero pressure. The learned potential PET-MAD relaxed its atoms, and PBEsol then relaxed those and its volume. That is a far faster quench than any real one, and a deposited film may be less dense, differently ordered, partly crystalline or of several phases.", "our tests": "We haven't tested the size of the glass's cell, or the speed of its quench.", "lab check": "This method missed its lab check on glasses. r²SCAN (or PBEsol, for one with moments) was off by a factor of 1.5 on average, where our limit for passing is 1.35, against the measured resistivities of 14 amorphous alloys of transition metals with Si, Al or N. It was too low for 12 of them, and sevenfold too low for the richest in Si. It also put two of Ti with Si in the wrong order, among three pairs that differ only in composition. All were of two elements, only one had N, and none had Cu, Ru, Rh, Ir, B, C, O or two transition metals.", "results": {"r²SCAN": {"the residual resistivity, in µΩ·cm": 206, "the same from each cell alone, µΩ·cm": [208, 200, 210], "the same from η of 0.2 to 0.6 eV, µΩ·cm": 202, "states at the Fermi level, per eV and atom": 0.64}, "PBEsol": {"the residual resistivity, in µΩ·cm": 194, "the same from each cell alone, µΩ·cm": [197, 188, 197], "the same from η of 0.2 to 0.6 eV, µΩ·cm": 191, "states at the Fermi level, per eV and atom": 0.7}, "LDA": {"the residual resistivity, in µΩ·cm": 192, "the same from each cell alone, µΩ·cm": [195, 187, 196], "the same from η of 0.2 to 0.6 eV, µΩ·cm": 189, "states at the Fermi level, per eV and atom": 0.7}}, "the methods' range, as % of their mean": 7, "the relaxed cells, in PBEsol": {"density, g/cm³": 8.2, "shortest and typical distance from an atom of the first element to the nearest of the second, Å": {"N–N": [2.55, 2.93], "N–Al": [1.84, 1.97], "N–Ru": [1.9, 1.99], "Al–Al": [2.47, 2.69], "Al–Ru": [2.35, 2.48], "Ru–Ru": [2.35, 2.55]}}, "the first cell": {"vectors, Å": [[12.336, 0.0, 0.0], [0.0, 12.336, 0.0], [0.0, 0.0, 12.336]], "atoms, Å": [["N", 4.92, 10.7, 6.15], ["N", 7.95, 8.41, 8.41], ["N", 8.83, 2.38, 4.01], ["N", 9.13, 4.75, 1.16], ["N", 9.09, 5.36, 7.33], ["N", 10.72, 9.52, 8.16], ["N", 2.19, 7.33, 11.59], ["N", 2.2, 9.96, 11.02], ["N", 6.07, 11.2, 8.58], ["N", 8.17, 10.77, 6.86], ["N", 9.88, 4.52, 10.26], ["N", 6.56, 1.07, 6.27], ["N", 5.66, 0.73, 1.13], ["N", 9.26, 11.06, 9.98], ["Al", 8.99, 8.69, 11.57], ["Al", 9.88, 8.06, 2.11], ["Al", 4.34, 10.27, 7.99], ["Al", 4.6, 4.11, 6.9], ["Al", 1.95, 4.14, 6.93], ["Al", 7.11, 2.1, 2.58], ["Al", 6.52, 11.62, 6.78], ["Al", 0.86, 3.23, 4.63], ["Al", 10.84, 2.81, 9.57], ["Al", 3.32, 5.58, 2.86], ["Al", 2.43, 11.42, 12.19], ["Al", 5.43, 5.34, 4.36], ["Al", 4.9, 1.78, 8.84], ["Al", 3.36, 5.75, 8.78], ["Al", 11.78, 11.86, 11.93], ["Al", 2.29, 8.36, 9.93], ["Al", 12.12, 7.05, 9.97], ["Al", 3.54, 11.97, 5.64], ["Al", 8.8, 6.16, 3.51], ["Al", 7.15, 4.67, 2.09], ["Al", 9.73, 7.93, 8.77], ["Al", 0.59, 8.18, 5.88], ["Al", 1.05, 10.86, 9.8], ["Al", 1.29, 8.99, 0.06], ["Al", 6.68, 9.48, 9.32], ["Al", 5.25, 7.31, 6.73], ["Al", 5.48, 2.18, 5.09], ["Al", 2.65, 6.4, 5.55], ["Al", 8.7, 1.7, 8.49], ["Al", 5.63, 3.48, 0.2], ["Al", 7.97, 8.9, 6.63], ["Al", 0.18, 0.41, 8.13], ["Al", 7.16, 6.93, 9.23], ["Al", 12.01, 2.74, 6.94], ["Al", 11.88, 10.94, 6.24], ["Al", 9.59, 11.13, 8.01], ["Al", 7.2, 5.2, 6.71], ["Al", 10.81, 0.84, 1.8], ["Al", 9.52, 6.58, 5.99], ["Al", 0.14, 7.68, 2.06], ["Al", 9.2, 11.17, 5.31], ["Al", 6.74, 7.76, 2.69], ["Al", 8.66, 1.34, 11.9], ["Al", 0.95, 5.35, 0.93], ["Al", 9.84, 10.7, 2.33], ["Al", 12.05, 3.21, 1.92], ["Al", 4.9, 10.39, 3.03], ["Al", 10.97, 7.11, 12.28], ["Al", 6.68, 10.5, 11.77], ["Al", 10.7, 4.5, 4.2], ["Ru", 6.67, 5.3, 11.29], ["Ru", 10.86, 9.85, 10.21], ["Ru", 3.26, 4.07, 4.8], ["Ru", 1.22, 3.29, 11.66], ["Ru", 11.17, 6.99, 4.26], ["Ru", 8.93, 3.83, 11.85], ["Ru", 4.13, 6.72, 11.37], ["Ru", 0.86, 5.47, 3.52], ["Ru", 3.1, 1.61, 4.12], ["Ru", 5.78, 4.98, 8.82], ["Ru", 10.74, 2.07, 4.5], ["Ru", 9.1, 6.28, 10.73], ["Ru", 7.7, 4.01, 4.48], ["Ru", 0.95, 0.79, 5.71], ["Ru", 2.82, 7.26, 1.23], ["Ru", 5.02, 3.44, 2.69], ["Ru", 3.51, 9.31, 5.36], ["Ru", 1.85, 5.54, 10.76], ["Ru", 11.26, 9.49, 0.6], ["Ru", 11.4, 11.96, 4.1], ["Ru", 3.86, 1.78, 1.01], ["Ru", 7.84, 9.43, 1.32], ["Ru", 4.97, 8.81, 1.06], ["Ru", 0.41, 11.17, 2.0], ["Ru", 1.79, 7.98, 3.79], ["Ru", 12.14, 5.2, 6.19], ["Ru", 7.48, 11.97, 9.89], ["Ru", 7.37, 12.13, 1.29], ["Ru", 3.28, 1.19, 10.99], ["Ru", 8.41, 4.33, 8.93], ["Ru", 3.3, 2.0, 6.72], ["Ru", 0.32, 8.91, 8.3], ["Ru", 2.2, 3.27, 2.33], ["Ru", 4.36, 9.55, 11.05], ["Ru", 9.73, 3.62, 6.62], ["Ru", 4.71, 7.88, 9.12], ["Ru", 0.71, 1.22, 10.37], ["Ru", 0.56, 4.02, 9.06], ["Ru", 4.83, 11.78, 10.1], ["Ru", 10.36, 0.38, 9.92], ["Ru", 0.77, 1.16, 3.16], ["Ru", 1.06, 6.39, 7.95], ["Ru", 6.02, 1.1, 11.57], ["Ru", 8.21, 6.55, 0.89], ["Ru", 2.87, 8.16, 7.45], ["Ru", 10.58, 8.82, 6.25], ["Ru", 10.53, 0.74, 6.78], ["Ru", 4.05, 3.88, 10.46], ["Ru", 11.19, 2.11, 12.03], ["Ru", 4.69, 11.46, 0.73], ["Ru", 1.3, 1.13, 0.65], ["Ru", 6.55, 7.91, 11.55], ["Ru", 8.36, 1.63, 5.75], ["Ru", 2.72, 12.16, 2.41], ["Ru", 9.45, 3.11, 2.21], ["Ru", 6.73, 2.92, 10.19], ["Ru", 10.69, 5.51, 8.52], ["Ru", 4.41, 7.77, 3.54], ["Ru", 7.43, 10.79, 3.48], ["Ru", 2.47, 2.65, 9.08], ["Ru", 11.57, 9.41, 3.72], ["Ru", 2.75, 0.14, 8.47], ["Ru", 8.84, 8.79, 4.22], ["Ru", 10.83, 5.56, 1.85], ["Ru", 5.18, 0.57, 3.04], ["Ru", 6.68, 2.77, 7.41], ["Ru", 3.36, 4.55, 0.46], ["Ru", 6.06, 9.41, 4.98], ["Ru", 1.47, 10.67, 4.33], ["Ru", 2.66, 9.67, 2.2], ["Ru", 7.03, 7.0, 5.07], ["Ru", 1.8, 10.61, 7.12], ["Ru", 5.37, 6.16, 1.14], ["Ru", 9.28, 11.22, 11.94], ["Ru", 8.87, 0.48, 3.36], ["Ru", 11.54, 4.9, 11.26]]}, "run_times": ["melting and quenching, on the learned potential PET-MAD-XS, 3 runs (140 atoms): 1,332 to 1,358 s each on 4 vCPUs (Intel Xeon).", "relaxations with the learned potential PET-MAD, and not DFT, 3 runs (140 atoms): 23 to 37 s each on 4 vCPUs (AMD EPYC).", "PBEsol relaxation, in VASP, 8 runs (140 atoms): 405 to 3,414 s each on 32 vCPUs (AMD EPYC, Intel Xeon).", "r²SCAN single point with optical matrix elements, in VASP, 3 runs (140 atoms): 1,146 to 1,274 s each on 32 vCPUs (AMD EPYC).", "PBEsol single point with optical matrix elements, in VASP, 3 runs (140 atoms): 456 to 980 s each on 32 vCPUs (AMD EPYC, Intel Xeon).", "LDA single point with optical matrix elements, in VASP, 3 runs (140 atoms): 540 to 970 s each on 32 vCPUs (AMD EPYC)."]}